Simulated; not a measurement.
{"formula": "C5H6AgClN4O6", "space_group": "P-1", "property": "refractive index and optical absorption", "method": {"name": "r²SCAN+rVV10 by independent particles, moved to HSE06's gap, without excitons, local fields, phonons or spin–orbit coupling", "program": "dft", "known_error": "In our tests on three crystals of molecules or rare-gas atoms the refractive index was 6 to 9% too high, partly because their relaxed cells are denser than the measured ones."}, "notes": ["Local fields, which are strong in a molecule or a molecular ion, would lower the index most along its bonds, and can halve the birefringence, though they hardly changed a carbonate's.", "The onsets rest on HSE06's gap, which is too narrow in such crystals, and leave out excitons, which lower a real edge and so take back much of that error, or reverse it. In our two tests, that gap lay 0.3 and 0.4 eV above the measured edge of absorption.", "Coordinates of k are in the reciprocal axes of the conventional cell.", "The remaining notes are on the crystal's structure and ground state.", "r²SCAN+rVV10 puts Cu's and Ag's filled d levels too high, so such a compound's gap is typically 0.6 to 1.1 eV too narrow, and can close."], "caution": "Some of these results are doubtful; see the notes after them.", "values": {"refractive_index_at_long_wavelengths": 1.74, "electronic_permittivity": 3.04, "refractive_index_at_589_nm": 1.78, "refractive_index_at_589_nm_by_polarisation": {"at 56° from a": 1.56, "at 31° from b": 1.81, "at 38° from a": 1.95}, "birefringence_at_long_wavelengths": 0.356, "birefringence_at_589_nm": 0.392, "abbe_number": 31, "onset_of_direct_absorption_at_1_per_μm_eV": 4.11, "onset_above_band_gap_eV": 0.11, "onset_of_direct_absorption_at_10_per_μm_eV": 4.92, "direct_absorption_at_589_nm_per_μm": 0, "efficiency_of_an_ideal_solar_cell_0.5_μm_thick_by_direct_absorption_percent": 0.0}, "structure": {"cell": {"a": 5.426, "b": 8.647, "c": 11.098, "alpha": 73.46, "beta": 82.61, "gamma": 73.62}, "sites": [["Ag", "2i", 0.2051, 0.0423, 0.407], ["C", "2i", 0.0355, 0.2362, 0.6076], ["C", "2i", 0.071, 0.5934, 0.249], ["C", "2i", 0.2567, 0.6731, 0.1954], ["C", "2i", 0.2868, 0.8028, 0.2426], ["C", "2i", 0.3372, 0.3324, 0.5], ["O", "2i", 0.159, 0.9118, 0.8906], ["O", "2i", 0.0845, 0.7123, 0.801], ["O", "2i", 0.2536, 0.2189, 0.9725], ["O", "2i", 0.3674, 0.8761, 0.6944], ["O", "2i", 0.5107, 0.3329, 0.1169], ["O", "2i", 0.4528, 0.8894, 0.1942], ["N", "2i", 0.0754, 0.3578, 0.6532], ["N", "2i", 0.144, 0.8446, 0.3419], ["N", "2i", 0.2011, 0.219, 0.5095], ["N", "2i", 0.269, 0.4209, 0.5837], ["H", "2i", 0.0294, 0.4948, 0.2198], ["H", "2i", 0.1274, 0.1582, 0.0151], ["H", "2i", 0.3229, 0.2484, 0.0371], ["H", "2i", 0.3776, 0.638, 0.1172], ["H", "2i", 0.4337, 0.1495, 0.8795], ["H", "2i", 0.4906, 0.3504, 0.4295], ["Cl", "2i", 0.2752, 0.7919, 0.817]], "relaxed_in": "r²SCAN+rVV10", "starting_structure": "a measured one from the Crystallography Open Database"}, "ground_state": {"method": "r²SCAN+rVV10", "program": "dft", "energy_above_hull_meV_per_atom": 538, "magnetic_order": "none"}, "notes_on_the_results": {"notes": ["Every transition is moved up by 1.21 eV, which makes the least direct gap 4.10 eV, as in HSE06. The band gap in HSE06 is 3.99 eV, and without phonons nothing is absorbed between the two.", "The transition across r²SCAN+rVV10's least direct gap, at a point near k = (0.29, 0.34, 0.36), is weak: its Kane energy 2|p|²/m is 0.01 eV, as a mean over polarisations. The first transition at that point whose mean Kane energy is 1 eV or more lies 2.18 eV higher.", "Some polarisation reaches 1 per μm at 4.10 eV, but from 4.48 to 4.74 eV none does, and only at 4.86 eV do they all. The first polarisation lies perpendicular to the bc plane and the last at 47° from c, 74° apart. In between, the strongest absorption falls back to 0.00 per μm, at 4.60 eV.", "Up to 11 eV, the mean ε₂, smoothed by 0.1 eV, has 6 peaks, of which the lowest in energy and the most prominent are 2.8 at 5.4 eV, 2.5 at 6.3 eV, 2.5 at 6.9 eV and 2.5 at 9.7 eV.", "A weaker band lies below the main absorption, and the onset at 1 per μm may be either's.", "The remaining notes are on the crystal's structure and ground state.", "The crystal's relaxation moved far from the starting structure.", "Its volume ends 6% smaller than in the measured structure from which it began. The calculation leaves out thermal and zero-point expansion."]}, "run_times": {"this_property": ["HSE06 single point with band energies (46 atoms, 24 k-points, bands at 5 k-points): 60 s on 32 vCPUs (Intel Xeon).", "r²SCAN+rVV10 single point with independent-particle optics (46 atoms, 40 k-points, 222 bands, k·p interpolation between the k-points): 43 s on 16 vCPUs (AMD EPYC).", "r²SCAN+rVV10 single point with independent-particle optics (46 atoms, 40 k-points, 1 k-point for the optics, 66 empty bands): 28 s on 16 vCPUs (AMD EPYC).", "Together these used 51 vCPU-minutes."]}}